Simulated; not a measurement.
{"formula": "Ca3WO6", "space_group": "P2_1/c", "property": "relaxed structure and ground state", "method": {"name": "r²SCAN", "program": "VASP 6.6.1", "in_general": "The crystal is relaxed with density functional theory in VASP, a plane-wave PAW code, using r²SCAN, a meta-GGA functional, with spin. DFT starts from a learned potential's guess (PET-MAD or PET-OMat) where that lies near the starting structure, and from the starting structure too where the guess goes far. A few collinear magnetic orders are tried wherever a moment survives, and the relaxation keeps the starting symmetry unless such an order lowers it. All this is at 0 K, for perfectly ordered crystals, without zero-point energy, spin–orbit coupling, a Hubbard U or long-range dispersion forces. VASP gives the energies, forces and stresses, and our own optimiser moves the atoms and the cell, with the stress corrected for the finite cutoff."}, "structure": {"cell": {"a": 5.524, "b": 5.811, "c": 9.689, "beta": 124.46}, "sites": [["Ca", "2a", 0, 0, 0], ["Ca", "4e", 0.2265, 0.0584, 0.743], ["W", "2d", 0.5, 0, 0.5], ["O", "4e", 0.1657, 0.1754, 0.4498], ["O", "4e", 0.2606, 0.725, 0.4277], ["O", "4e", 0.391, 0.055, 0.2752]], "relaxed_in": "r²SCAN", "starting_structure": "a measured one from the Crystallography Open Database", "before_relaxation": {"space_group": "P2_1/c", "cell": {"a": 5.552, "b": 5.81, "c": 9.728, "beta": 124.61}, "sites": [["Ca", "2a", 0, 0, 0], ["Ca", "4e", 0.2294, 0.0569, 0.7442], ["W", "2d", 0.5, 0, 0.5], ["O", "4e", 0.1676, 0.1755, 0.4505], ["O", "4e", 0.2641, 0.7248, 0.4306], ["O", "4e", 0.387, 0.0526, 0.2746]]}}, "values": {"volume_Å3_per_atom": 12.82, "density_g_per_cm3": 5.18, "formation_energy_eV_per_atom": -3.069, "cohesive_energy_eV_per_atom": 6.18, "band_gap_eV": 3.63, "least_direct_gap_eV": 3.86, "magnetic_order": "none"}, "measured": ["Measured at an unlisted temperature: a = 5.552 Å, b = 5.810 Å, c = 9.728 Å and β = 124.61° (Day et al., Journal of Solid State Chemistry, 2011; COD 1563081). The relaxed volume is 0.7% smaller. In the measured cell, the relaxed fractional coordinates put every atom within 0.03 Å of its measured place."], "notes_on_the_results": {"notes": ["Relaxed Ca₃WO₆: space group P2_1/c, 20 atoms in the primitive cell, 12.82 Å³ per atom, 5.18 g/cm³", "Neighbours: Ca1 has 6 O (2 at 2.27, 2 at 2.32 and 2 at 2.33 Å) [CaO₆ octahedron, angles 85 to 95°]. Ca2 has 8 O at 2.31 to 2.99 Å [1 more O at 3.38 Å]. W has 6 O (2 at 1.92, 2 at 1.93 and 2 at 1.94 Å) [WO₆ octahedron]. O1 has 1 W at 1.92 Å and 4 Ca (2 at 2.27 to 2.33 and 2 at 2.70 to 2.75 Å). O2 has 1 W at 1.94 Å and 4 Ca (3 at 2.33 to 2.55 and 1 at 2.99 Å). O3 has 1 W at 1.93 Å and 3 Ca (1 at 2.31, 1 at 2.32 and 1 at 2.38 Å). The shortest Ca–Ca distance is 3.22 Å and Ca–W 3.29 Å.", "Formation energy: −3.069 eV per atom, from fcc Ca (space group Fm-3m), bcc W (space group Im-3m) and O₂ molecules.", "Cohesive energy: 6.18 eV per atom, from free atoms. The elements' own are Ca 2.09, W 7.98, O 2.81. These all leave out spin–orbit coupling, which usually lowers a free atom's energy more than a bound one's, and so would probably lower the crystal's cohesive energy by up to about 0.04 eV per atom.", "Magnetism: no moments survive from a start with parallel spins.", "Band gap (r²SCAN): 3.63 eV, indirect, from the zone-boundary point k = (0.5, 0, 0) to Γ. The least direct gap is 3.86 eV, at Γ. Here k is in the reciprocal axes of the conventional cell."]}, "run_times": {"this_calculation": ["VASP, r²SCAN single point (20 atoms, 24 k-points, spin-polarised, light settings): 4.9 min on 4 vCPUs (Intel Xeon).", "VASP, r²SCAN single point (20 atoms, 72 k-points): 2.9 min on 16 vCPUs (AMD EPYC).", "The learned potential PET-OMat, finite-difference Hessian to precondition DFT's relaxation (20 atoms): 8 s on 4 vCPUs (Intel Xeon).", "VASP, r²SCAN relaxation (20 atoms, 24 k-points, 2 steps): 2.6 min on 16 vCPUs (AMD EPYC).", "VASP, r²SCAN single point with band energies (20 atoms, 36 k-points, bands at 148 k-points): 7.1 min on 16 vCPUs (AMD EPYC).", "Together these used 3.7 vCPU-hours."]}}